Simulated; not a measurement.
{"material": "amorphous C₆₀H₄₀ at 1.737 g/cm³", "nominal_atomic_percent": {"C": 60.0, "H": 40.0}, "how_its_cells_were_made": "Learned potentials (NEPs) cooled 6 melts of about 140 atoms (starting temperature 4000 K) at 8.8 to 35 K/ps, at the stated density. Of several coolings of each, the amorphous one of lowest energy was annealed by the learned potential PET-MAD. The amorphous ones were 5 from NEP89. VASP, in r²SCAN+rVV10 without spin, then relaxed each glass's atoms at 0 K. Springs hindered gas molecules from forming while it was hot. The density is an input. So fast a quench leaves far more dangling bonds than a real film has, and the composition may really crystallise or unmix.", "remarks": ["Some of these results are doubtful; see the notes after them."], "cell": "Number 1 of 5. One cell's values scatter about the glass's.", "atoms_in_the_cell": {"C": 84, "H": 56}, "structure": {"method": "A learned potential's quench, last relaxed in r²SCAN+rVV10 by our DFT code.", "cubic_cell_side_angstrom": 10.061, "positions_angstrom": {"C": [[8.82, 9.96, 5.06], [5.21, 0.15, 6.47], [3.25, 1.27, 2.85], [6.12, 1.09, 6.26], [2.03, 9.2, 0.83], [5.7, 9.24, 2.18], [9.41, 8.61, 9.42], [4.3, 9.82, 0.07], [1.51, 4.35, 4.39], [3.88, 8.41, 5.1], [8.54, 0.59, 0.59], [2.35, 7.89, 0.44], [0.21, 0.4, 8.0], [2.9, 0.46, 5.4], [7.99, 1.31, 1.59], [4.44, 6.02, 8.48], [9.4, 3.22, 3.82], [7.76, 0.66, 2.9], [1.31, 2.58, 0.38], [4.26, 9.84, 5.35], [0.71, 4.53, 7.42], [2.44, 3.75, 2.07], [0.26, 9.08, 8.32], [7.56, 2.66, 9.64], [3.08, 0.09, 0.81], [9.34, 7.57, 3.28], [3.75, 7.27, 0.49], [6.63, 5.04, 1.49], [2.01, 5.38, 5.35], [1.7, 2.3, 7.46], [6.61, 3.58, 1.82], [9.54, 9.56, 0.53], [6.01, 6.58, 6.16], [9.65, 5.3, 7.71], [5.97, 7.5, 5.18], [8.56, 3.48, 8.84], [8.68, 4.81, 8.64], [9.81, 6.49, 2.39], [0.17, 4.24, 4.38], [9.48, 2.65, 8.17], [6.73, 9.74, 3.01], [5.16, 9.46, 7.77], [2.01, 8.68, 6.68], [3.34, 4.83, 0.27], [7.01, 6.72, 7.27], [2.57, 4.94, 1.45], [3.06, 1.35, 1.53], [4.9, 8.09, 2.72], [0.62, 3.16, 7.66], [5.51, 9.67, 0.84], [1.2, 8.25, 7.76], [6.14, 3.2, 9.16], [8.32, 7.14, 6.76], [9.46, 6.48, 6.94], [7.71, 2.74, 1.16], [5.36, 4.37, 5.33], [6.1, 4.43, 4.12], [4.16, 9.85, 8.79], [2.7, 2.69, 1.01], [3.16, 4.26, 7.31], [3.81, 5.97, 9.74], [3.72, 3.41, 0.13], [2.89, 2.28, 3.77], [4.35, 5.16, 7.42], [7.62, 5.94, 1.44], [0.68, 9.72, 1.16], [5.19, 5.36, 6.25], [2.95, 1.92, 5.16], [8.69, 0.84, 3.92], [9.64, 1.9, 4.01], [4.82, 7.61, 4.22], [2.12, 10.06, 6.57], [1.98, 5.09, 6.86], [6.21, 3.4, 3.25], [4.2, 7.22, 1.94], [9.05, 5.72, 1.61], [2.3, 6.63, 4.95], [8.1, 1.17, 9.32], [9.28, 1.31, 8.41], [1.39, 0.92, 7.35], [3.01, 2.94, 7.51], [4.88, 2.78, 9.86], [2.76, 7.86, 5.66], [2.28, 3.46, 3.44]], "H": [[6.55, 5.38, 3.86], [8.08, 5.52, 9.19], [0.24, 6.81, 6.34], [2.27, 6.8, 3.88], [2.14, 6.07, 7.31], [4.87, 8.43, 7.5], [9.54, 4.9, 1.09], [6.63, 8.34, 5.32], [9.11, 7.15, 4.26], [3.83, 2.31, 5.64], [8.32, 9.03, 4.85], [9.87, 9.74, 5.26], [5.63, 5.45, 1.4], [8.65, 3.25, 1.37], [7.31, 6.98, 1.34], [5.68, 3.2, 1.37], [8.45, 8.06, 2.9], [9.66, 5.01, 4.92], [6.73, 9.28, 3.98], [8.34, 8.02, 6.15], [4.49, 7.89, 0.02], [7.07, 5.75, 7.75], [8.37, 8.58, 9.07], [3.51, 0.3, 3.22], [6.24, 1.58, 5.3], [0.79, 6.23, 2.49], [5.77, 2.44, 3.5], [8.41, 3.53, 3.5], [6.16, 9.39, 8.21], [9.65, 7.59, 9.72], [6.68, 7.42, 8.05], [2.1, 2.42, 5.59], [7.33, 0.53, 8.89], [3.17, 10.06, 8.44], [0.49, 1.64, 4.55], [1.26, 7.25, 8.15], [3.86, 6.35, 2.48], [6.04, 2.98, 8.09], [4.86, 3.44, 5.53], [5.08, 6.88, 8.36], [1.26, 1.74, 9.74], [2.26, 5.88, 1.87], [6.83, 1.39, 7.02], [4.89, 1.74, 0.07], [0.72, 0.46, 1.89], [2.33, 0.01, 4.57], [4.77, 0.13, 4.45], [0.05, 8.33, 3.42], [8.42, 0.32, 5.99], [6.38, 0.08, 0.41], [0.56, 2.41, 1.16], [1.07, 3.51, 9.94], [1.55, 7.19, 0.27], [4.42, 6.61, 4.16], [3.85, 2.31, 7.74], [6.24, 4.28, 9.21]]}}, "density": {"method": "It's an input.", "g_per_cm3": 1.74}, "pressure": {"method": "The static pressure at that density, in r²SCAN+rVV10 by our DFT code.", "known_error": "It was within 1.5 GPa of VASP's in 19 films. It depends on the quench, and isn't a prediction of a deposited film's stress.", "gpa": 5.0}, "thermal_conductivity": {"method": "Calculated by the harmonic theory of Allen and Feldman, in r²SCAN+rVV10 without spin, by our plane-wave PAW DFT code. That relaxed the cell's atoms again at its volume, to 0.003 eV/Å, and found its force constants by perturbation theory, at 500 eV and the k-point (¼, ¼, ¼). They were interpolated to 4×4×4 wavevectors. The long-ranged forces of the Born charges are left out in this cell, where the filled and empty levels at that k-point, which may be a defect's, lie within 0.5 eV, and the levels there are smeared by 0.05 eV. A mode's diffusivity sums its couplings to the others by the heat flux, and we gave that sum's delta function a Gaussian's standard deviation of 2.4 meV, which is four spacings of the lower half of the modes. The modes have Bose–Einstein statistics, and the structure is frozen at every temperature. Anharmonicity, the long free paths of sound waves, any electrons' heat and a film's interfaces are left out.", "known_error": "It failed its check, and can read far too low. For 17 films of silicon nitride, silicon and carbon at room temperature, it gave a median 0.7 of the measured value, and 0.4 to 1.0 for eight in ten. It told them apart no better than one constant does. Hydrogenated silicon came out at a third of the measured value, and a bulk diamond-like carbon at under a tenth. Three carbon films read 0.8 to 1.5 at room temperature, and 0.4 to 0.9 at 100 K.", "at_300_k_w_per_m_k": 0.993, "along_x_y_and_z_at_300_k_w_per_m_k": [0.915, 1.06, 1.01], "by_temperature_w_per_m_k": {"100 K": 0.368, "150 K": 0.572, "200 K": 0.742, "250 K": 0.88, "300 K": 0.993, "400 K": 1.16, "500 K": 1.27, "600 K": 1.34}}, "notes_on_the_results": {"remarks": ["1 of the 6 melts ended with crystallites or stacked layers, and is left out.", "The cells together hold free molecules, which a real film might lose: 2 CH4."]}, "run_times": ["r²SCAN+rVV10 relaxation, perturbation theory and Allen–Feldman sums in our DFT code (140 atoms): 601 s on 16 vCPUs (AMD EPYC)."]}